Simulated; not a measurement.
{"formula": "Sc4HfRu", "space_group": "P4/mmm", "property": "Bader charges", "method": {"name": "r²SCAN, with Bader's analysis of the density", "program": "our DFT code", "known_error": "In our tests on over 100 crystals, our DFT code's and VASP's mean charges of an element differed by 0.01 e in the median, and by about 0.3 e at most, in perchlorates, where our DFT code's match a calculation with all the electrons."}, "notes": ["Sites are numbered by element in the order of the structure's list, and are given only where an element's atoms differ by 0.05 e or more.", "A Bader charge is not an oxidation state: in a salt it's usually smaller, and in an alloy it also counts how the atoms share the space.", "Our own script averages the atoms' charges, and gives any maximum of the density on a bond between two like atoms of a non-metal or metalloid to those atoms.", "Electrons between the atoms, as in an electride, count as an atom's unless the density has a maximum there.", "The values leave out spin–orbit coupling."], "structure": {"cell": {"a": 3.233, "c": 12.585}, "sites": [["Sc", "2g", 0, 0, 0.3796], ["Sc", "2h", 0.5, 0.5, 0.1719], ["Hf", "1a", 0, 0, 0], ["Ru", "1d", 0.5, 0.5, 0.5]], "relaxed_in": "r²SCAN", "starting_structure": "a calculated one from the Alexandria database"}, "values": {"mean_charges_e": {"Sc": 1.1, "Hf": -1.87, "Ru": -2.52}, "charges_of_unlike_sites_e": {"Sc1": 1.28, "Sc2": 0.91}, "mean_basin_volumes_Å3": {"Sc": 15.5, "Hf": 38.4, "Ru": 31.3}}, "ground_state": {"method": "r²SCAN", "program": "our DFT code", "energy_above_hull_meV_per_atom": 79, "magnetic_order": "none"}, "run_times": {"this_property": ["Our DFT code, r²SCAN single point with Bader charges (6 atoms, 676 k-points): 22 s on 4 vCPUs (AMD EPYC)."]}}